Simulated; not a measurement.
{"formula": "Mn3Au11", "space_group": "C2/m", "property": "altermagnetism and spin splitting", "method": {"name": "r²SCAN", "program": "dft", "known_error": "Its classing of a given order agreed with a second analysis for all 137 antiferromagnets in our tests, so it is as sure as the calculated order and structure."}, "notes": ["The values leave out spin–orbit coupling.", "The remaining notes are on the crystal's structure and ground state.", "r²SCAN can give a metal moments that are too large, or that the real one lacks, and can choose the wrong order."], "values": {"is_altermagnet": false, "largest_spin_moment_within_a_sphere_μB": 4.31}, "structure": {"cell": {"a": 9.195, "b": 4.023, "c": 13.017, "beta": 98.16}, "sites": [["Mn", "2a", 0, 0, 0], ["Mn", "4i", 0.4276, 0, 0.6449], ["Au", "2c", 0, 0, 0.5], ["Au", "4i", 0.1411, 0, 0.2154], ["Au", "4i", 0.1402, 0, 0.7109], ["Au", "4i", 0.2845, 0, 0.4288], ["Au", "4i", 0.2871, 0, 0.9307], ["Au", "4i", 0.4316, 0, 0.1421]], "relaxed_in": "r²SCAN", "starting_structure": "a calculated one from the Materials Cloud three-dimensional crystals database, as copied in the data set Massive Atomic Diversity"}, "ground_state": {"method": "r²SCAN", "program": "dft", "energy_above_hull_meV_per_atom": 3, "magnetic_order": "antiferromagnetic"}, "notes_on_the_results": {"notes": ["In the calculated order, spins are parallel out to 4.02 Å, and opposed in all of the Mn2–Mn2 pairs at 4.18 Å and in none of the Mn1–Mn2 pairs at 5.00 Å. An element's sites are numbered as they come in the structure. The real crystal's pattern can be another.", "It isn't an altermagnet, since a translation takes one spin's atoms to the other's, which makes the two spins' bands the same at every k-point. None of the orders that were searched is one."]}}